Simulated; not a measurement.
{"formula": "Zr6GeBi2", "space_group": "P-62m", "property": "relaxed structure and formation energy", "method": {"name": "r²SCAN", "program": "dft", "known_error": "On compounds other than oxides and halides in our tests, it missed measured formation enthalpies by 0.06 eV per atom and volumes by 1.6% on average. Its competing phases and elements may have used any of our builds. Put on one zero, their energies agreed within 0.13 meV per atom in nine of ten, but about one magnetic run in fifty ended in another state."}, "notes": ["A learned potential took the relaxation's first steps, and DFT finished it. No distortion of lower symmetry was looked for, except any that an order of spins or orbitals brings, so the crystal may be unstable against one.", "The hull is built from a list of measured and predicted phases of these elements, in the same method. Most of those were relaxed by a learned potential and then loosely by DFT, which in a few left the potential's cell as it was.", "In our tests the cohesive energies of 22 transition metals missed by 0.4 eV per atom on average, and a compound carries its elements' errors in proportion.", "Without spin–orbit coupling, which lowers free atoms of Tl, Pb, Bi and Po, the cohesive energy is too high.", "The states at the Fermi level are averaged over about 0.1 eV.", "A label such as Zr1 counts that element's sites, in the structure's order.", "The formation energy is relative to ω-Zr (lower in r²SCAN than its usual form), diamond Ge and rhombohedral Bi.", "Our list of phases has no other structure of this formula, so none was compared."], "structure": {"cell": {"a": 7.684, "c": 3.993}, "sites": [["Zr", "3f", 0.3916, 0, 0], ["Zr", "3g", 0.7599, 0, 0.5], ["Ge", "1a", 0, 0, 0], ["Bi", "2d", "1/3", "2/3", 0.5]], "relaxed_in": "r²SCAN", "before_relaxation": {"source": "a calculated one from the Open Quantum Materials Database", "space_group": "P-62m", "cell": {"a": 7.716, "c": 3.994}, "sites": [["Zr", "3f", 0.3904, 0, 0], ["Zr", "3g", 0.7594, 0, 0.5], ["Ge", "1a", 0, 0, 0], ["Bi", "2d", "1/3", "2/3", 0.5]]}}, "values": {"formation_energy_eV_per_atom": -0.587, "energy_above_hull_meV_per_atom": 0, "cohesive_energy_eV_per_atom": 5.32, "band_gap_eV": 0.0, "states_at_fermi_level_per_eV_per_atom": 0.31, "unenhanced_sommerfeld_coefficient_mJ_per_K2_per_mol_of_atoms": 0.72, "density_g_per_cm3": 8.44, "volume_Å3_per_atom": 22.69, "magnetic_order": "none", "formation_energy_with_spin_orbit_eV_per_atom": -0.567, "band_gap_with_spin_orbit_eV": 0.0, "states_at_fermi_level_with_spin_orbit_per_eV_per_atom": 0.31, "dimensions_of_bonding": 3, "is_polar": false, "nearest_neighbours_Å": {"Zr–Ge": 2.72, "Zr–Bi": 2.98}, "neighbours": {"Zr1": "1 Ge at 3.01 Å, 4 Bi at 3.10 Å and 6 Zr (4 at 3.30 and 2 at 3.46 Å)", "Zr2": "2 Ge at 2.72 Å, 2 Bi at 2.98 Å and 8 Zr (2 at 3.20, 4 at 3.30 and 2 at 3.46 Å)", "Ge": "9 Zr (6 at 2.72 and 3 at 3.01 Å) [tricapped trigonal prism]", "Bi": "9 Zr (3 at 2.98 and 6 at 3.10 Å)"}, "shortest_distances_of_other_pairs_Å": {"Ge–Ge": 3.99, "Bi–Bi": 3.99}, "lowest_mixture_of_other_formulas": [{"formula": "Zr2Bi", "space_group": "I4/mmm", "share_of_atoms": 0.667, "formation_energy_eV_per_atom": -0.416, "structure_is_by_analogy": true}, {"formula": "Zr2Ge", "space_group": "I4/mcm", "share_of_atoms": 0.333, "formation_energy_eV_per_atom": -0.806, "structure_is_by_analogy": true}], "energy_above_that_mixture_meV_per_atom": -41}, "notes_on_the_results": {"notes": ["The values with spin–orbit coupling rest on a further run, with no atom moved. All the others leave it out. In our tests on four compounds of Pb, formation energies lay 0.12 eV per atom below measured enthalpies on average without the coupling, and 0.03 below with it. The coupling's change in the states at the Fermi level is only rough, above all near a band's edge, since its tetrahedra aren't corrected for the bands' curvature.", "The relaxed crystal is itself among the listed phases, one from OQMD.", "No lower state came from starting with parallel spins."]}, "run_times": {"relaxation_and_ground_state": ["The learned potential PET-MAD, first guess at the structure, which DFT may not use (9 atoms): 15 s on 4 vCPUs (AMD EPYC).", "r²SCAN single point, 5 runs (9 atoms): from 10 s (225 k-points, light settings) to 22 s (637 k-points) on 4 vCPUs (AMD EPYC), summing to 85 s.", "r²SCAN relaxation (9 atoms, 250 k-points, 6 steps): 24 s on 4 vCPUs (AMD EPYC).", "r²SCAN single point with band energies (9 atoms, 250 k-points, bands at 128 k-points): 15 s on 16 vCPUs (AMD EPYC).", "r²SCAN single point with density of states (9 atoms, 128 k-points, 1,024-point k-mesh for the density of states): 19 s on 4 vCPUs (AMD EPYC).", "r²SCAN+SOC single point with density of states (9 atoms, 128 k-points, 1,024-point k-mesh for the density of states): 25 s on 16 vCPUs (AMD EPYC).", "Together these used 20 vCPU-minutes."]}}